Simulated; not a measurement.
{"formula": "RbV(SO4)2", "space_group": "R-3", "property": "phonon spectrum", "method": {"name": "harmonic phonons by finite displacements in r²SCAN+U", "program": "The DFT code for the forces and phonopy 4.13 for the interpolation, with our own scripts for the force constants and sums", "known_error": "In our tests of r²SCAN on magnetic insulators, mostly with a U, the highest optical frequency at Γ, without any longitudinal shift, was typically 1% from the measured one and at worst 35% (17 crystals), and the entropy, which lacks the spins' part, up to 22% too low (4)."}, "notes": ["The force constants are from frozen waves at 4 distinct wavevectors, on a superlattice that is at least 9 Å across.", "The LO–TO splitting is from Born charges and ε∞ found by perturbation theory with PBEsol+U, on the crystal as relaxed in PBEsol+U, with a U of 2.4 eV on V, so the longitudinal modes and the highest frequency are less sure than the rest.", "On a superlattice under 10 Å across the displacements may be off by 5% or more, since it has few of the long waves on which they rest.", "The sums over the modes are given whether or not the crystal survives to each temperature, and leave out anharmonicity, thermal expansion and the spins' part.", "An instability between the calculated wavevectors could be missed, as could a weak one to a uniform strain.", "The Debye temperature is that of a Debye spectrum with the same mean frequency, and can lie far from the usual one, which rests on the sound waves.", "The dispersion's lines are in the reciprocal axes of the conventional cell, and run from Γ up to the wave that doubles the primitive cell. A point with * is interpolated, which is least sure for the lowest branches, and can make a real mode imaginary. At ζ = 0 the longitudinal modes have their shift for that direction. On a superlattice under 10 Å across, a low mode with * can be off by half or more, as one was in our test of HfVGe.", "Wavevectors q are in the reciprocal axes of the conventional cell.", "The remaining notes are on the crystal's structure and ground state.", "In our tests on oxides, the gap in r²SCAN with a U missed measured ones by 0.5 eV on average, and was about as often too wide as too narrow.", "r²SCAN+U can choose the wrong magnetic order, or give one to a crystal that really has none."], "caution": "The crystal's structure or ground state is in some doubt; see the notes after the results.", "structure": {"cell": {"a": 4.84, "c": 24.854}, "sites": [["Rb", "3a", 0, 0, 0], ["V", "3b", 0, 0, 0.5], ["S", "6c", 0, 0, 0.2344], ["O", "6c", 0, 0, 0.2928], ["O", "18f", 0.029, 0.3946, 0.8808]], "relaxed_in": "r²SCAN+U (U = 1 eV on V)", "starting_structure": "a calculated one from the Alexandria database"}, "values": {"has_imaginary_modes": false, "highest_frequency_cm-1": 1279, "optical_frequencies_at_gamma_cm-1": [68, 79, 79, 130, 130, 153, 153, 178, 178, 200, 241, 305, 305, 327, 416, 459, 459, 465, 465, 576, 586, 642, 642, 653, 653, 990, 990, 1008, 1021, 1021, 1024, 1197, 1278], "frequencies_at_zone_boundary_cm-1": {"q = (0, 1/2, 1)": [29, 65, 87, 94, 125, 127, 139, 155, 157, 163, 203, 210, 218, 232, 278, 289, 291, 405, 447, 458, 461, 477, 568, 579, 644, 655, 664, 668, 992, 1003, 1007, 1039, 1055, 1165, 1216, 1217], "q = (0, 0, 3/2)": [44, 46, 46, 62, 62, 77, 131, 131, 156, 156, 175, 175, 201, 246, 306, 306, 327, 438, 459, 459, 464, 464, 586, 592, 642, 642, 653, 653, 990, 990, 1020, 1021, 1021, 1024, 1277, 1279], "q = (1/2, 0, 1/2)": [46, 66, 90, 96, 119, 132, 145, 151, 159, 160, 199, 210, 217, 230, 280, 288, 290, 407, 447, 456, 461, 475, 569, 579, 644, 653, 664, 672, 992, 1005, 1006, 1039, 1058, 1174, 1210, 1216]}, "dispersion_cm-1": {"(ζ, 0, 0)": {"ζ = 0": [0, 0, 0, 68, 79, 82, 130, 130, 153, 156, 178, 178, 200, 241, 305, 327, 367, 416, 459, 465, 465, 473, 576, 586, 642, 642, 653, 663, 990, 990, 1008, 1021, 1024, 1155, 1197, 1278], "ζ = 3/4*": [36, 54, 56, 89, 91, 112, 136, 145, 161, 162, 177, 195, 202, 237, 282, 310, 360, 385, 453, 462, 466, 471, 568, 583, 644, 649, 659, 671, 990, 1007, 1011, 1030, 1035, 1126, 1228, 1250], "ζ = 3/2": [29, 65, 87, 94, 125, 127, 139, 155, 157, 163, 203, 210, 218, 232, 278, 289, 291, 405, 447, 458, 461, 477, 568, 579, 644, 655, 664, 668, 992, 1003, 1007, 1039, 1055, 1165, 1216, 1217]}, "(ζ, ζ, 0)": {"ζ = 0": [0, 0, 0, 68, 79, 82, 130, 130, 153, 156, 178, 178, 200, 241, 305, 327, 367, 416, 459, 465, 465, 473, 576, 586, 642, 642, 653, 663, 990, 990, 1008, 1021, 1024, 1155, 1197, 1278], "ζ = 1/3*": [42, 72, 82, 104, 129, 130, 149, 154, 172, 182, 194, 195, 222, 223, 235, 280, 367, 367, 454, 454, 455, 469, 574, 574, 641, 655, 668, 669, 1005, 1005, 1033, 1034, 1038, 1172, 1208, 1208], "ζ = 1/2": [29, 65, 87, 94, 125, 127, 139, 155, 157, 163, 203, 210, 218, 232, 278, 289, 291, 405, 447, 458, 461, 477, 568, 579, 644, 655, 664, 668, 992, 1003, 1007, 1039, 1055, 1165, 1216, 1217]}, "(0, 0, ζ)": {"ζ = 0": [0, 0, 0, 79, 79, 93, 130, 130, 153, 153, 178, 178, 200, 245, 305, 305, 327, 437, 459, 459, 465, 465, 586, 590, 642, 642, 653, 653, 990, 990, 1019, 1021, 1021, 1024, 1274, 1278], "ζ = 3/4*": [28, 28, 28, 73, 73, 87, 131, 131, 154, 154, 177, 177, 200, 246, 305, 305, 327, 437, 459, 459, 464, 464, 586, 591, 642, 642, 653, 653, 990, 990, 1020, 1021, 1021, 1024, 1276, 1278], "ζ = 3/2": [44, 46, 46, 62, 62, 77, 131, 131, 156, 156, 175, 175, 201, 246, 306, 306, 327, 438, 459, 459, 464, 464, 586, 592, 642, 642, 653, 653, 990, 990, 1020, 1021, 1021, 1024, 1277, 1279]}}, "density_of_states": {"bin_width_cm-1": 100, "percent_of_modes": [12, 20, 11, 6, 12, 6, 11, 0, 0, 2, 12, 3, 5]}, "mean_frequency_cm-1": 487, "mean_frequency_by_element_cm-1": {"Rb": 72, "V": 294, "S": 683, "O": 514}, "debye_temperature_of_the_mean_frequency_K": 935, "widest_gap_cm-1": 316, "branch_groups": [{"branches": 18, "range_cm-1": [0, 438], "kinetic_energy_percent": {"O": 57, "Rb": 17, "V": 15, "S": 11}}, {"branches": 4, "range_cm-1": [447, 478], "kinetic_energy_percent": {"O": 94}}, {"branches": 2, "range_cm-1": [566, 592], "kinetic_energy_percent": {"O": 79, "S": 21}}, {"branches": 4, "range_cm-1": [641, 674], "kinetic_energy_percent": {"O": 73, "S": 24}}, {"branches": 6, "range_cm-1": [990, 1174], "kinetic_energy_percent": {"O": 71, "S": 29}}, {"branches": 2, "range_cm-1": [1197, 1279], "kinetic_energy_percent": {"O": 57, "S": 43}}], "zero_point_energy_meV_per_atom": 90.6, "vibrational_free_energy_meV_per_atom": {"50 K": 90, "100 K": 88, "200 K": 78, "298 K": 62, "600 K": -20, "1000 K": -179}, "vibrational_entropy_J_per_K_mol_atoms": {"50 K": 2.1, "100 K": 6.0, "200 K": 13.1, "298 K": 18.9, "600 K": 32.2, "1000 K": 43.8}, "isochoric_heat_capacity_J_per_K_mol_atoms": {"50 K": 3.7, "100 K": 7.8, "200 K": 12.9, "298 K": 16.3, "600 K": 21.4, "1000 K": 23.5}, "isochoric_specific_heat_at_298_K_J_per_g_K": 0.595, "mean_on_site_force_constant_N_per_m": {"Rb": 31, "V": 326, "S": 1208, "O": 366}, "rms_displacement_along_one_axis_at_298_K_Å": {"Rb": 0.157, "V": 0.092, "S": 0.093, "O": 0.118}, "rms_displacement_along_one_axis_at_0_K_Å": {"Rb": 0.056, "V": 0.041, "S": 0.042, "O": 0.062}, "rms_displacement_by_axis_at_298_K_Å": {"Rb": {"c": 0.2, "perpendicular to c": 0.131}, "V": {"c": 0.117, "perpendicular to c": 0.076}, "S": {"c": 0.11, "perpendicular to c": 0.084}, "O": {"c": 0.136, "perpendicular to c": 0.108}}}, "ground_state": {"method": "r²SCAN+U", "program": "dft", "energy_above_hull_meV_per_atom": 0, "magnetic_order": "ferromagnetic", "kind_of_order_is_decided_in_this_method": false}, "notes_on_the_results": {"notes": ["The optical frequencies at Γ are without the shift of the longitudinal modes, which takes none above the highest.", "The zone's boundary is listed only where a wave doubles the cell. The softest mode there has 75% of its kinetic energy on Rb and 17% on O, and moves the atoms mostly along c. Rb moves furthest.", "The forces are those of its calculated ferromagnetic order at 0 K.", "The remaining notes are on the crystal's structure and ground state.", "The magnetic order is undecided, since the lowest states are too close to rank with confidence."]}, "run_times": {"this_property": ["r²SCAN+U single point (12 atoms, 200 k-points, spin-polarised): 32 s on 4 vCPUs (Intel Xeon).", "r²SCAN+U single point, 59 runs (spin-polarised): from 14 s (12 atoms, 200 k-points) to 1.8 min (24 atoms, 100 k-points) on 16 vCPUs, summing to 48 min.", "PBEsol+U single point, 5 runs (12 atoms, spin-polarised): from 5 s (32 k-points, light settings) to 18 s (256 k-points) on 4 vCPUs (Intel Xeon), summing to 44 s.", "PBEsol+U search for the lowest filling of the orbitals, 2 runs (12 atoms, 25 k-points, spin-polarised, light settings): 4 to 16 s each on 4 vCPUs (Intel Xeon).", "PBEsol+U relaxation (12 atoms, 64 k-points, spin-polarised, 6 steps): 15 s on 4 vCPUs (Intel Xeon).", "PBEsol+U single point with band energies (12 atoms, 256 k-points, bands at 69 k-points, spin-polarised): 8 s on 16 vCPUs (Intel Xeon).", "PBEsol+U single point with band energies (12 atoms, 256 k-points, bands at 27 k-points, spin-polarised): 17 s on 4 vCPUs (Intel Xeon).", "PBEsol+U DFPT permittivity and Born charges with their ground state (12 atoms, 108 k-points, further k-points of its own for the field's response, spin-polarised): 14 s on 16 vCPUs (AMD EPYC).", "phonopy, phonon spectrum and thermal properties from given force constants (12 atoms): 6 s on 4 vCPUs (AMD EPYC).", "phonopy, phonon density of states from given force constants (12 atoms): 4 s on 4 vCPUs (AMD EPYC).", "phonopy, phonon dispersion from given force constants (12 atoms): 2 s on 4 vCPUs (AMD EPYC).", "Together these used 13 vCPU-hours."]}}